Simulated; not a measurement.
{"formula": "Ca2BiO4", "space_group": "Pbam", "property": "shifts of the vibrations at Γ with pressure", "method": {"name": "harmonic modes at Γ, from force constants by perturbation theory in r²SCAN, in cells with 2% less and more volume, with the shape and atoms relaxed", "program": "The DFT code, with our own scripts for the modes and their slopes", "known_error": "In our only test on a metal, Sb, the slope was nearly twice the measured one, while in 14 insulators without moments, half of 62 measured slopes, all under 10 cm⁻¹ per GPa, were met within 0.4."}, "notes": ["A Grüneisen parameter is −d ln ν/d ln V, and a slope is that times the frequency over the bulk modulus, both at zero pressure and 0 K.", "In our tests, two codes' Grüneisen parameters differed by up to 0.15 for lines above 170 cm⁻¹, and mostly by up to 0.4 for those from 90 to 150, and none under 90 was compared. For a line near 90 cm⁻¹ that pressure softens fast, they were −5.9 and −4.4.", "In our tests on 20 non-magnetic metals in r²SCAN, 1.5 times the k-points along each axis changed the highest line's Grüneisen parameter by 3% or less in 18, and by 10 and 14% in the other two.", "The k-points can move a metal's low modes far: in our tests a denser mesh raised one by half in one metal, and made a large imaginary one real in another.", "Wavevectors q are in the reciprocal axes of the conventional cell.", "The vibrations are calculated without spin–orbit coupling, which can shift them with such heavy atoms."], "caution": "Some of these results are doubtful; see the notes after them.", "structure": {"cell": {"a": 5.842, "b": 9.94, "c": 3.448}, "sites": [["Ca", "4g", 0.0688, 0.3187, 0], ["Bi", "2b", 0, 0, 0.5], ["O", "4g", 0.2413, 0.0442, 0], ["O", "4h", 0.1461, 0.7949, 0.5]], "relaxed_in": "r²SCAN", "starting_structure": "a calculated one from the Alexandria database"}, "values": {"highest_mode_slope_cm-1_per_GPa": 4.7, "highest_mode_gruneisen_parameter": 1.04, "least_gruneisen_parameter_of_modes_from_50_cm-1": 0.4, "modes": [{"frequency_cm-1": 72, "symmetry": "Au", "allowed_in": "neither Raman nor infrared", "gruneisen_parameter": 1.6, "slope_cm-1_per_GPa": 1.1, "kinetic_energy_and_motion": "Bi 97%"}, {"frequency_cm-1": 73, "symmetry": "B2u", "allowed_in": "infrared", "gruneisen_parameter": 1.4, "slope_cm-1_per_GPa": 1.0, "kinetic_energy_and_motion": "Bi 79%, O 16%"}, {"frequency_cm-1": 105, "symmetry": "B3u", "allowed_in": "infrared", "gruneisen_parameter": 1.2, "slope_cm-1_per_GPa": 1.2, "kinetic_energy_and_motion": "Bi 89%"}, {"frequency_cm-1": 122, "symmetry": "B1u", "allowed_in": "infrared", "gruneisen_parameter": 1.7, "slope_cm-1_per_GPa": 1.9, "kinetic_energy_and_motion": "Ca 46%, Bi 39%, O 15%"}, {"frequency_cm-1": 126, "symmetry": "B3u", "allowed_in": "infrared", "gruneisen_parameter": 2.0, "slope_cm-1_per_GPa": 2.3, "kinetic_energy_and_motion": "Ca 66%, O 26%"}, {"frequency_cm-1": 127, "symmetry": "B2g", "allowed_in": "Raman", "gruneisen_parameter": 0.4, "slope_cm-1_per_GPa": 0.5, "kinetic_energy_and_motion": "Ca 81%, O 19%"}, {"frequency_cm-1": 138, "symmetry": "B1g", "allowed_in": "Raman", "gruneisen_parameter": 1.8, "slope_cm-1_per_GPa": 2.2, "kinetic_energy_and_motion": "O 66%, Ca 34%"}, {"frequency_cm-1": 143, "symmetry": "Ag", "allowed_in": "Raman", "gruneisen_parameter": 2.1, "slope_cm-1_per_GPa": 2.8, "kinetic_energy_and_motion": "Ca 67%, O 33%"}, {"frequency_cm-1": 162, "symmetry": "Au", "allowed_in": "neither Raman nor infrared", "gruneisen_parameter": 3.1, "slope_cm-1_per_GPa": 4.6, "kinetic_energy_and_motion": "Ca 94%"}, {"frequency_cm-1": 164, "symmetry": "B3g", "allowed_in": "Raman", "gruneisen_parameter": 2.8, "slope_cm-1_per_GPa": 4.1, "kinetic_energy_and_motion": "Ca 100%"}, {"frequency_cm-1": 187, "symmetry": "Ag", "allowed_in": "Raman", "gruneisen_parameter": 3.15, "slope_cm-1_per_GPa": 5.4, "kinetic_energy_and_motion": "Ca 61%, O 39%"}, {"frequency_cm-1": 191, "symmetry": "B2u", "allowed_in": "infrared", "gruneisen_parameter": 2.53, "slope_cm-1_per_GPa": 4.4, "kinetic_energy_and_motion": "Ca 67%, Bi 24%"}, {"frequency_cm-1": 202, "symmetry": "B3u", "allowed_in": "infrared", "gruneisen_parameter": 1.15, "slope_cm-1_per_GPa": 2.1, "kinetic_energy_and_motion": "Ca 66%, Bi 17%, O 17%"}, {"frequency_cm-1": 214, "symmetry": "B1g", "allowed_in": "Raman", "gruneisen_parameter": 1.42, "slope_cm-1_per_GPa": 2.8, "kinetic_energy_and_motion": "Ca 59%, O 41%"}, {"frequency_cm-1": 231, "symmetry": "B2u", "allowed_in": "infrared", "gruneisen_parameter": 1.47, "slope_cm-1_per_GPa": 3.1, "kinetic_energy_and_motion": "O 64%, Bi 19%, Ca 17%"}, {"frequency_cm-1": 236, "symmetry": "Au", "allowed_in": "neither Raman nor infrared", "gruneisen_parameter": 1.99, "slope_cm-1_per_GPa": 4.3, "kinetic_energy_and_motion": "O 92%; stretches Bi–O"}, {"frequency_cm-1": 239, "symmetry": "B1u", "allowed_in": "infrared", "gruneisen_parameter": 1.77, "slope_cm-1_per_GPa": 3.9, "kinetic_energy_and_motion": "O 86%; stretches Bi–O"}, {"frequency_cm-1": 247, "symmetry": "Ag", "allowed_in": "Raman", "gruneisen_parameter": 1.83, "slope_cm-1_per_GPa": 4.1, "kinetic_energy_and_motion": "Ca 56%, O 44%; stretches Ca–O"}, {"frequency_cm-1": 250, "symmetry": "B1g", "allowed_in": "Raman", "gruneisen_parameter": 1.97, "slope_cm-1_per_GPa": 4.5, "kinetic_energy_and_motion": "O 81%, Ca 19%; stretches Ca–O"}, {"frequency_cm-1": 274, "symmetry": "B3u", "allowed_in": "infrared", "gruneisen_parameter": 1.91, "slope_cm-1_per_GPa": 4.8, "kinetic_energy_and_motion": "O 69%, Ca 28%; stretches Ca–O"}, {"frequency_cm-1": 294, "symmetry": "B3u", "allowed_in": "infrared", "gruneisen_parameter": 1.49, "slope_cm-1_per_GPa": 4.0, "kinetic_energy_and_motion": "O 83%; stretches Ca–O"}, {"frequency_cm-1": 299, "symmetry": "B3g", "allowed_in": "Raman", "gruneisen_parameter": 2.01, "slope_cm-1_per_GPa": 5.5, "kinetic_energy_and_motion": "O 100%; stretches Ca–O"}, {"frequency_cm-1": 303, "symmetry": "Au", "allowed_in": "neither Raman nor infrared", "gruneisen_parameter": 2.09, "slope_cm-1_per_GPa": 5.8, "kinetic_energy_and_motion": "O 100%; stretches Ca–O"}, {"frequency_cm-1": 315, "symmetry": "B1g", "allowed_in": "Raman", "gruneisen_parameter": 1.45, "slope_cm-1_per_GPa": 4.2, "kinetic_energy_and_motion": "Ca 83%, O 17%; stretches Ca–O"}, {"frequency_cm-1": 321, "symmetry": "B1u", "allowed_in": "infrared", "gruneisen_parameter": 2.4, "slope_cm-1_per_GPa": 7.0, "kinetic_energy_and_motion": "O 81%, Ca 19%; stretches Ca–O"}, {"frequency_cm-1": 323, "symmetry": "B2u", "allowed_in": "infrared", "gruneisen_parameter": 1.09, "slope_cm-1_per_GPa": 3.2, "kinetic_energy_and_motion": "Ca 54%, O 38%"}, {"frequency_cm-1": 325, "symmetry": "B2g", "allowed_in": "Raman", "gruneisen_parameter": 2.39, "slope_cm-1_per_GPa": 7.1, "kinetic_energy_and_motion": "O 81%, Ca 19%; stretches Ca–O"}, {"frequency_cm-1": 325, "symmetry": "Ag", "allowed_in": "Raman", "gruneisen_parameter": 1.38, "slope_cm-1_per_GPa": 4.1, "kinetic_energy_and_motion": "O 85%; stretches Ca–O"}, {"frequency_cm-1": 348, "symmetry": "B2u", "allowed_in": "infrared", "gruneisen_parameter": 1.64, "slope_cm-1_per_GPa": 5.2, "kinetic_energy_and_motion": "O 64%, Ca 31%; stretches Ca–O and Bi–O"}, {"frequency_cm-1": 351, "symmetry": "B3u", "allowed_in": "infrared", "gruneisen_parameter": 1.57, "slope_cm-1_per_GPa": 5.0, "kinetic_energy_and_motion": "O 91%; stretches Bi–O"}, {"frequency_cm-1": 366, "symmetry": "B2g", "allowed_in": "Raman", "gruneisen_parameter": 1.22, "slope_cm-1_per_GPa": 4.1, "kinetic_energy_and_motion": "O 100%; stretches Bi–O"}, {"frequency_cm-1": 370, "symmetry": "B3g", "allowed_in": "Raman", "gruneisen_parameter": 1.28, "slope_cm-1_per_GPa": 4.3, "kinetic_energy_and_motion": "O 100%; stretches Bi–O"}, {"frequency_cm-1": 407, "symmetry": "B2u", "allowed_in": "infrared", "gruneisen_parameter": 1.25, "slope_cm-1_per_GPa": 4.6, "kinetic_energy_and_motion": "O 92%; stretches Bi–O"}, {"frequency_cm-1": 414, "symmetry": "Ag", "allowed_in": "Raman", "gruneisen_parameter": 1.07, "slope_cm-1_per_GPa": 4.0, "kinetic_energy_and_motion": "O 99%; stretches Bi–O"}, {"frequency_cm-1": 420, "symmetry": "B2u", "allowed_in": "infrared", "gruneisen_parameter": 1.28, "slope_cm-1_per_GPa": 4.9, "kinetic_energy_and_motion": "O 99%; stretches Ca–O"}, {"frequency_cm-1": 437, "symmetry": "B1g", "allowed_in": "Raman", "gruneisen_parameter": 1.18, "slope_cm-1_per_GPa": 4.7, "kinetic_energy_and_motion": "O 99%; stretches Ca–O"}, {"frequency_cm-1": 481, "symmetry": "B1g", "allowed_in": "Raman", "gruneisen_parameter": 1.0, "slope_cm-1_per_GPa": 4.4, "kinetic_energy_and_motion": "O 97%; stretches Bi–O and Ca–O"}, {"frequency_cm-1": 487, "symmetry": "B3u", "allowed_in": "infrared", "gruneisen_parameter": 1.13, "slope_cm-1_per_GPa": 5.0, "kinetic_energy_and_motion": "O 87%; stretches Bi–O and Ca–O"}, {"frequency_cm-1": 497, "symmetry": "Ag", "allowed_in": "Raman", "gruneisen_parameter": 1.04, "slope_cm-1_per_GPa": 4.7, "kinetic_energy_and_motion": "O 100%; stretches Bi–O"}], "bulk_modulus_GPa": 109, "percent_change_of_axes_for_1_percent_of_volume": {"a": 0.26, "b": 0.51, "c": 0.23}}, "ground_state": {"method": "r²SCAN", "program": "dft", "energy_above_hull_meV_per_atom": 42, "magnetic_order": "none"}, "notes_on_the_results": {"notes": ["If it's really a metal, free electrons largely hide the infrared lines.", "Its harmonic spectrum, by frozen waves, has a mode of 443i cm⁻¹ at q = (0, 0, 1/2), so the crystal may distort at 0 K, and all of this is for the undistorted structure.", "The remaining notes are on the crystal's structure and ground state.", "By the formula's charges, its Bi has a partly filled s shell, so in the real crystal those ions may split into two valences and open a gap. In our tests BaBiO₃, SrBiO₃ and BiO₂ were metals with one Bi site, but had gaps in lower forms with two."]}, "run_times": {"this_property": ["r²SCAN relaxation in a fixed cell, 3 runs (14 atoms, 448 k-points): from 3 s (1 step) to 4 s (4 steps) on one H100 GPU, summing to 11 s.", "r²SCAN relaxation in a fixed cell (14 atoms, 448 k-points, 5 steps): 22 s on 16 vCPUs (AMD EPYC).", "r²SCAN relaxation in a fixed cell, 2 runs (14 atoms, 448 k-points): 14 s (2 steps) and 14 s (1 step) on 16 vCPUs (Intel Xeon).", "r²SCAN DFPT Γ-point phonons with their ground state, 3 runs (14 atoms, 448 k-points): 14 to 29 min each on 16 vCPUs, summing to 69 min.", "Together these used 19 vCPU-hours and 11 s of an H100."]}}